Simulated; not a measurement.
{"formula": "Ti3VIn2C2", "space_group": "P3m1", "property": "orbital make-up of the electronic states", "method": {"name": "r²SCAN, with Löwdin's projections of the states", "program": "our DFT code", "known_error": "In our tests on 61 crystals, our DFT code and VASP agreed within 0.05 eV on a centre and 1 point on a share nine times in ten, but another choice of orbitals often changes a share by 10 to 60% of itself, and typically moves a centre by 0.1 eV, or by 0.3 for an early metal's d and 0.7 for a metal's p."}, "notes": ["Our DFT code projects the states on free atoms' orbitals, made orthogonal by Löwdin's method, and our own script averages over energy, so counts and shares are approximate.", "A shell's centre is the mean energy of the middle 80% of its filled states, over all its element's atoms, and its marks are the means around their 10% and 90% points. Its count includes its share of the bonds, so a formally empty shell has one too.", "Energies are from the Fermi level, and states are counted down to −17 eV. A shell may have gaps between its marks, so its centre is a mean and needn't be a level. Weight in a distant band can pull a mark far out, and the centre too.", "Densities of states are of both spins, and are converged to about 5%, except beside narrow peaks and in dips. Those at the Fermi level are averaged over about 0.1 eV, so beside a steep edge they take in its tail.", "The rest of the states lies in shells that aren't named, such as most elements' outer s, or in no orbital, as between the atoms. Most metals' empty p shells aren't projected on, so their neighbours' counts and shares take in part of that weight.", "These states are calculated without spin–orbit coupling, which would split In 5p.", "The remaining notes are on the crystal's structure and ground state.", "r²SCAN can give a metal moments that are too large, or that the real one lacks, and can choose the wrong order."], "values": {"filled_shells": {"Ti 3d": {"electrons_per_atom": 2.8, "centre_eV": -2.38, "lower_mark_eV": -6.5, "upper_mark_eV": -0.5}, "V 3d": {"electrons_per_atom": 3.8, "centre_eV": -2.31, "lower_mark_eV": -5.8, "upper_mark_eV": -0.4}, "In 5s": {"electrons_per_atom": 1.2, "centre_eV": -5.65, "lower_mark_eV": -8.8, "upper_mark_eV": -2.1}, "In 5p": {"electrons_per_atom": 2.3, "centre_eV": -3.09, "lower_mark_eV": null, "upper_mark_eV": -1.0}, "C 2p": {"electrons_per_atom": 3.4, "centre_eV": -3.83, "lower_mark_eV": -5.2, "upper_mark_eV": -2.7}}, "states_at_the_fermi_level_per_eV_per_atom": 0.31, "mean_states_per_eV_per_atom_in_ranges_from_the_fermi_level": {"−1.5 to 0 eV": 0.56, "−0.3 to 0 eV": 0.3, "0 to 0.3 eV": 0.44, "0 to 1.5 eV": 0.69}, "shares_at_the_fermi_level_percent": {"Ti 3d": 55, "V 3d": 32, "In 5p": 7, "C 2p": 2, "In 5s": 1, "the rest": 3}, "states_at_the_fermi_level_per_eV_per_atom_of_its_element": {"Ti 3d": 0.46, "V 3d": 0.79, "In 5s": 0.016, "In 5p": 0.084, "C 2p": 0.019}}, "structure": {"cell": {"a": 3.107, "c": 13.953}, "sites": [["Ti", "1a", 0, 0, 0], ["Ti", "1a", 0, 0, 0.3481], ["Ti", "1b", "1/3", "2/3", 0.5082], ["V", "1b", "1/3", "2/3", 0.8485], ["In", "1a", 0, 0, 0.682], ["In", "1b", "1/3", "2/3", 0.1742], ["C", "1c", "2/3", "1/3", 0.4279], ["C", "1c", "2/3", "1/3", 0.9207]], "relaxed_in": "r²SCAN", "starting_structure": "a calculated one from the Open Quantum Materials Database"}, "ground_state": {"method": "r²SCAN", "program": "our DFT code", "energy_above_hull_meV_per_atom": 2, "magnetic_order": "antiferromagnetic"}, "notes_on_the_results": {"notes": ["Part of In 5p lies far down, among the s bands, which pull its lower mark down to −7.4 eV, so that isn't given as a value.", "Within 1.5 eV of the Fermi level the density of states, per eV and atom and averaged over about 0.1 eV, is highest (0.95) at +1.30 eV. Within 1.5 eV of the Fermi level it is lowest (0.29) at −0.10 eV."]}, "run_times": {"this_property": ["Our DFT code, r²SCAN single point with density of states (32 atoms, 132 k-points, 630-point k-mesh for the density of states, spin-polarised): 12 min on 16 vCPUs (AMD EPYC)."]}}